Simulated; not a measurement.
{"formula": "Li4SeS", "space_group": "P4/mmm", "property": "effective masses", "method": {"name": "r²SCAN without spin–orbit coupling or phonons, as the bare bands' conductivity masses, averaged over each edge's carriers at 300 K", "program": "The DFT code and BoltzTraP2 26.3.1", "known_error": "In our tests against HSE06 with spin–orbit coupling, r²SCAN's mean masses were 8% off for the electrons of 12 semiconductors and 13% off for the holes of nine, which were mostly too light."}, "notes": ["A carrier's mass is the harmonic mean over directions.", "The distance to the next band is the least at one k-point, among the states within 0.1 eV of the edge.", "Spin–orbit coupling splits a degenerate valence top, and can make the holes' density-of-states mass lighter.", "The remaining notes are on the crystal's structure and ground state.", "The gap in r²SCAN is typically 20 to 30% too narrow, by our tests."], "structure": {"cell": {"a": 4.124, "c": 5.849}, "sites": [["Li", "4i", 0, 0.5, 0.2586], ["Se", "1a", 0, 0, 0], ["S", "1d", 0.5, 0.5, 0.5]], "relaxed_in": "r²SCAN", "starting_structure": "a calculated one from the Open Quantum Materials Database"}, "values": {"electron_mass_mₑ": 0.39, "electron_masses_by_direction_mₑ": {"in the ab plane": 0.45, "along c": 0.31}, "electron_density_of_states_mass_mₑ": 0.39, "effective_density_of_conduction_states_at_300_K_per_cm3": 6.2e+18, "conduction_bottom_at": "M", "distance_to_the_next_conduction_band_eV": 0.28, "hole_mass_mₑ": 1.0, "hole_masses_by_direction_mₑ": {"in the ab plane": 0.98, "along c": 1.2}, "hole_density_of_states_mass_mₑ": 2.6, "effective_density_of_valence_states_at_300_K_per_cm3": 1.1e+20, "valence_top_at": "Γ", "distance_to_the_next_valence_band_eV": 0.0}, "ground_state": {"method": "r²SCAN", "program": "dft", "energy_above_hull_meV_per_atom": 7, "magnetic_order": "none"}, "notes_on_the_results": {"notes": ["Two bands meet at the valence top, to within 5 meV."]}, "run_times": {"this_property": ["r²SCAN single point with band energies, 6 runs (6 atoms, 96 k-points): from 7 s (bands at 60 k-points) to 12 s (bands at 320 k-points) on 4 vCPUs (Intel Xeon), summing to 54 s.", "BoltzTraP2, band interpolation and Boltzmann transport (6 atoms, 5 bands, 758 irreducible k-points): 27 s on 4 vCPUs (AMD EPYC).", "Together these used 5.4 vCPU-minutes."]}}